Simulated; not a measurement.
{"material": "perovskite SrTiO₃ with 2 La for Sr and 2 Sc for Ti in 8 formula units, with its cations in a quasi-random order, stress-free", "wanted": "its permittivity, soft modes and gap, as a capacitor's dielectric", "series": ["perovskite SrTiO₃ with 2 La for Sr and 2 M for Ti in 8 formula units, with its cations in a quasi-random order, stress-free: M changes", "perovskite SrTiO₃ with 2 La for Sr in 8 formula units, made neutral, with its cations in a quasi-random order, stress-free: what makes it neutral changes", "perovskite SrTiO₃ with n times 1 La for Sr and 1 Sc for Ti, with its cations in a quasi-random order, stress-free: the share changes", "perovskite SrTiO₃ with 2 M for Sr and 2 Sc for Ti in 8 formula units, with its cations in a quasi-random order, stress-free: M changes", "perovskite ATiO₃ with 2 La for A and 2 Sc for Ti in 8 formula units, with its cations in a quasi-random order, stress-free: A changes"], "method": "Plane-wave PAW DFT in VASP 6.6.1 (a patched build, r10), at 0 K and without spin, in a neutral periodic cell, Sr₆La₂Ti₆Sc₂O₂₄. It has a cutoff of 600 eV, mostly the GW potentials, a correction for Pulay stress, and 8 k-points, moved a quarter of a step off Γ. Its cations' order is the one in that cell whose pair correlations are nearest to a random alloy's. The learned potential PET-MAD searched for distortions from 34 shaken starts, and PBEsol relaxed its lowest 3 minima and went on from the lowest. As the cell repeats, its added La and Sc atoms form endless rows of sites under 4 Å apart. Each functional relaxed the atoms and the lattice itself, and went on downhill wherever a vibration at Γ was unstable, alone or with a strain, whose stiffness was taken from the learned potential. So only distortions with this cell's period were tried. Force constants are by central differences: along all 117 directions in PBEsol, and along the soft and polar ones (18 in r²SCAN+rVV10 and 19 in the LDA) in the others, with PBEsol's between the rest. Optical permittivities and Born charges are by perturbation theory, which VASP doesn't have for meta-GGAs. So each permittivity that is labelled r²SCAN+rVV10 has that functional's structure and forces, but PBEsol's optical part and Born charges on that structure. For fields of 1 MV/cm, the atoms are relaxed at fixed strain under the field's forces on their zero-field Born charges, with the symmetry that the field leaves. Gaps are on a finer mesh through Γ. A hybrid's is for the r²SCAN+rVV10 structure, as PBEsol's gap there plus the hybrid's change from it on a coarse mesh. The dielectric-dependent hybrid is PBE0 with its share of exact exchange set to 1 over PBEsol's mean optical permittivity there.", "definitions": "Permittivities are relative and at fixed strain, for one domain with classical ions at 0 K, and have no part from moving walls, hopping defects or carriers. a, b and c are the conventional axes of the ideal perovskite structure, as this cell deforms them. Where it shears them, values along a, b and c are along the three perpendicular directions that lie nearest to them. A mean is a third of the trace. A numerical range is for every force constant being 0.1 eV/Å² stiffer or softer, and a permittivity is given as over a value where a direction that carries a dipole is too flat to resolve. The permittivity between two fields is the change in electric displacement over the change in field, each applied to the relaxed cell. An axis's soft mode is the lowest transverse vibration that gives at least a tenth of the ions' permittivity along it, or else the one that gives most. Where several give about a tenth, a slight change in the forces can change which that is. A negative frequency is an imaginary one. A polar distortion is one that allows a polarisation which the ions on their ideal sites wouldn't, and may be only a dopant's off-centring. Shifts are from the nearest ideal sites, less the anions' mean shift. Their polarisation has no part from the electrons, and includes that of the atoms that move around a dopant or vacancy, which isn't ferroelectricity. Space groups hold within 0.012 Å, and coordinations are Hoppe's effective ones. A cell's framework is the bonds of the cations on Ti's sites, up to 1.3 times each one's mean length. The cell counts as its phase while it keeps most of the ideal framework's bonds, gains few others, and keeps roughly its shape, so it may be tilted, distorted, or rebuilt around a dopant.", "known_errors": ["Against measurements, where the first method is judged by marks that were set beforehand. In these checks alone, a cell with any polar distortion counts as having a 1/ε of 0, since none of the measured crystals is ferroelectric.", "1/ε of titanates and KTaO₃ at room temperature, in r²SCAN+rVV10, PBEsol and the LDA: 5 values are off by a mean 46%, 61% and 32%, or with signs −43%, −61% and −12% (mark 20%). That misses. Scored again afterwards, with each polar cell's own permittivity: 5 values are off by a mean 36%, 42% and 32%, or with signs −33%, −41% and −12%.", "1/ε of rutile, titanates and BaZrO₃ under 50 K, in r²SCAN+rVV10, PBEsol and the LDA: 6 values are off by a mean 32%, 49% and 31%, or with signs −27%, −49% and −2.7% (mark 20%). That misses.", "1/ε between undoped oxides or their axes, in r²SCAN+rVV10, PBEsol and the LDA: 20 changes are off by 23%, 24% and 26% of their mean size (mark 50%); the sign is right in 20, 20 and 20 of 20 (mark 80%). That passes. Scored again afterwards, with each polar cell's own permittivity: 20 changes are off by 24%, 26% and 26% of their mean size; the sign is right in 20, 19 and 20 of 20.", "1/ε with doping or alloying, in rutile, perovskites and MgO, where Al in rutile has only a sign, in r²SCAN+rVV10, PBEsol and the LDA: 7 changes are off by 132%, 122% and 136% of their mean size (mark 50%); the sign is right in 8, 5 and 7 of 10 (mark 80%). That misses. Scored again afterwards, with each polar cell's own permittivity: 7 changes are off by 62%, 72% and 63% of their mean size; the sign is right in 8, 6 and 7 of 10.", "Whether a crystal, alloy or strained film is ferroelectric when cold, in r²SCAN+rVV10, PBEsol and the LDA: it's right in 17, 15 and 17 of 19 (mark 80%). That passes.", "SrTiO₃'s permittivity between ±1 MV/cm at room temperature, from a fit that is probably extrapolated, and which of two directions in rutile a field lowers more, in r²SCAN+rVV10, PBEsol and the LDA: 1 value is off by 39%, 54% and 17%, or with signs 39%, 54% and 17% (mark 30%); the sign is right in 1, 1 and 1 of 1 (mark 100%). That misses.", "Undoped oxides' soft modes at room temperature, in r²SCAN+rVV10, PBEsol and the LDA: 11 values are off by a mean 17%, 27% and 15%, or with signs −14%, −27% and −9% (mark 15%). That misses.", "Undoped oxides' lattice constants at room temperature, in r²SCAN+rVV10, PBEsol and the LDA: 12 values are off by a mean 0.2%, 0.3% and 1.2%, or with signs −0.2%, −0.3% and −1.2% (mark 0.5%). That passes.", "Undoped oxides' optical permittivity, which for the first method is PBEsol's on its structure, in r²SCAN+rVV10, PBEsol and the LDA: 7 values are off by a mean 15%, 16% and 15%, or with signs 15%, 16% and 15% (mark 10%). That misses.", "Undoped oxides' gaps, mostly optical ones, in HSE06, the dielectric-dependent hybrid, r²SCAN+rVV10, PBEsol and the LDA: 18 values are off by a mean 8%, 6%, 29%, 42% and 40%, or with signs −2.6%, 3.0%, −29%, −42% and −40% (mark 10%); 11 changes are off by 38%, 20%, 38%, 48% and 43% of their mean size (mark 50%); the sign is right in 10, 11, 10, 9 and 10 of 11 (mark 80%). That passes.", "Undoped SrTiO₃ is slightly ferroelectric here in r²SCAN+rVV10 and PBEsol, but not in the LDA, so a change that undoes this can raise its permittivity. The real crystal isn't polar even when cold, because of its ions' quantum motion, which is left out here.", "A ferroelectric cell's permittivity is that of one frozen domain. So a dopant or strain that makes it more polar can lower it here, and yet raise it at room temperature, by bringing the Curie point nearer. No such permittivity has a check against measurements.", "A finer k-mesh moved a soft mode's force constant by up to 0.1 eV/Å² in rutile, anatase and SrTiO₃, which is about 3% of a permittivity of 100, and 30% of one of 1,000. Equivalent axes can differ by as much. Four cases were repeated whole on finer meshes, which moved their gaps by under 1%.", "In the first 63 repeats in Quantum ESPRESSO, with other potentials, PBEsol's 1/ε differed by a median 3%. Soft crystals differed more: KTaO₃'s permittivity was about 330 here and 2,500 there, and BaO's 109 and 75.", "A doped cell is one arrangement, and not an average over them. So the arrangement, and the cell's shape, can decide the sign of a change, and of a trend with the share.", "The learned potential slightly favours polar forms. Of the first 135 cells that were searched again from another seed, two ended lower, by 1 and 4 meV per formula unit. "], "doubts": ["Some of these results are doubtful; see the notes after them."], "static_permittivity_along_a_b_c": {"r²SCAN+rVV10": [83.2, 74.3, 74.3], "PBEsol": [72.5, 67.8, 67.8], "LDA": [98.5, 80.3, 80.3]}, "mean_static_permittivity": {"r²SCAN+rVV10": 77.3, "PBEsol": 69.4, "LDA": 86.4}, "principal_static_permittivities": {"r²SCAN+rVV10": [71.2, 71.6, 89.1], "PBEsol": [64.9, 66.4, 76.8], "LDA": [75.1, 85.4, 98.6]}, "optical_permittivity_along_a_b_c": {"PBEsol on the r²SCAN+rVV10 structure": [5.68, 5.68, 5.68], "PBEsol": [5.64, 5.64, 5.64], "LDA": [5.79, 5.75, 5.75]}, "along a (the most polarisable axis in PBEsol)": {"static_permittivity's_numerical_range": {"r²SCAN+rVV10": [78.8, 90.6], "PBEsol": [68.5, 79.2], "LDA": [92.2, 109]}, "permittivity_between_fields_of_±1_MV_per_cm": {"r²SCAN+rVV10": 251, "PBEsol": 214, "LDA": 178}, "polarisation_gained_in_each_field_uC_per_cm2": {"r²SCAN+rVV10": [38.62, 5.62], "PBEsol": [32.53, 5.19], "LDA": [24.96, 6.36]}, "energy_stored_in_each_field_J_per_cm3": {"r²SCAN+rVV10": [4.66, 2.6], "PBEsol": [18.69, 2.44], "LDA": [13.74, 2.88]}}, "soft_mode_along_a_b_c_per_cm": {"r²SCAN+rVV10": [136, 144, 144], "PBEsol": [59, 144, 144], "LDA": [58, 141, 141]}, "its_share_of_the_ions'_permittivity": {"r²SCAN+rVV10": [0.13, 0.18, 0.18], "PBEsol": [0.1, 0.15, 0.15], "LDA": [0.12, 0.18, 0.18]}, "the_cell's_lowest_and_highest_optical_vibration_per_cm": {"PBEsol": [14, 790]}, "gap_eV": {"r²SCAN+rVV10": 2.65, "PBEsol": 2.33, "LDA": 2.12, "HSE06": 3.81, "dielectric-dependent hybrid": 3.87}, "dielectric-dependent_hybrid's_share_of_exact_exchange": 0.176, "space_group": {"r²SCAN+rVV10": "Cc, with a polar distortion", "PBEsol": "Cc, with a polar distortion", "LDA": "Cc, with a polar distortion"}, "a_b_c_A": {"r²SCAN+rVV10": [3.942, 3.938, 3.938], "PBEsol": [3.938, 3.929, 3.929], "LDA": [3.895, 3.893, 3.893]}, "angles_deg": {"r²SCAN+rVV10": [90.0, 90.1, 89.9], "PBEsol": [90.0, 90.1, 89.9], "LDA": [89.9, 90.2, 89.8]}, "volume_per_formula_unit_A3": {"r²SCAN+rVV10": 61.14, "PBEsol": 60.79, "LDA": 59.02}, "mean_polar_shift_of_Ti_along_a_b_c_A": {"r²SCAN+rVV10": [-0.082, 0.052, -0.052], "PBEsol": [-0.094, 0.061, -0.061], "LDA": [-0.067, 0.046, -0.046]}, "polarisation_of_the_ions'_shifts_by_formal_charges_uC_per_cm2": {"r²SCAN+rVV10": 16.3, "PBEsol": 19.4, "LDA": 15.1}, "mean_angle_at_the_anions_that_join_octahedra_deg": {"r²SCAN+rVV10": 164.3, "PBEsol": 163.0, "LDA": 163.3}, "what_explains_them_in_r²SCAN+rVV10": {"by_element": {"La": {"mean_bond_A": 2.627, "shortest_bond_A": 2.445, "coordination": 9.4, "largest_shift_A": 0.17, "mean_PBEsol_born_charge_along_a_b_c_e": [4.34, 4.07, 4.07]}, "Sr": {"mean_bond_A": 2.719, "shortest_bond_A": 2.467, "coordination": 10.1, "largest_shift_A": 0.11, "mean_PBEsol_born_charge_along_a_b_c_e": [2.53, 2.6, 2.6]}, "Ti": {"mean_bond_A": 1.948, "shortest_bond_A": 1.885, "coordination": 5.7, "largest_shift_A": 0.13, "mean_PBEsol_born_charge_along_a_b_c_e": [6.41, 6.34, 6.34]}, "Sc": {"mean_bond_A": 2.059, "shortest_bond_A": 2.008, "coordination": 5.9, "largest_shift_A": 0.07, "mean_PBEsol_born_charge_along_a_b_c_e": [4.36, 4.74, 4.74]}, "O": {"largest_shift_A": 0.4, "mean_PBEsol_born_charge_along_a_b_c_e": [-2.96, -2.97, -2.97]}}, "framework's_bonds": {"ideal": 48, "lost": 0, "new": 0}, "valence_edge": {"over_the_mean_potential_at_the_oxygen_cores_eV": 121.96, "elements'_shares": {"O": 0.93}}, "conduction_edge": {"over_the_mean_potential_at_the_oxygen_cores_eV": 124.61, "elements'_shares": {"Ti": 0.91, "O": 0.07}}}, "changes": {"from": "perovskite SrTiO₃, stress-free", "1000 over the mean static permittivity": {"r²SCAN+rVV10": 11.4, "PBEsol": 11.3, "LDA": 10.1, "methods_agree_on_the_sign": "yes"}, "the permittivity between fields of ±1 MV/cm along the most polarisable axis": {"r²SCAN+rVV10": 12.0, "PBEsol": -53.0, "LDA": -17.0, "methods_agree_on_the_sign": "no"}, "the gap, in eV": {"r²SCAN+rVV10": 0.27, "PBEsol": 0.21, "LDA": 0.14, "HSE06": 0.32, "dielectric-dependent hybrid": 0.45, "methods_agree_on_the_sign": "yes"}}, "r²SCAN+rVV10_structure": {"cell_A": [[7.884, 0.008, -0.008], [0.008, 7.877, 0.002], [-0.008, 0.002, 7.877]], "fractional_positions": {"La": "0.9898 0.0096 0.9925; 0.4898 0.0075 0.9904", "Sr": "0.9960 0.9999 0.4934; 0.9947 0.5078 0.0007; 0.0007 0.5037 0.4968; 0.4947 0.9993 0.4922; 0.4960 0.5066 0.0001; 0.5007 0.5032 0.4963", "Ti": "0.2434 0.2573 0.2497; 0.2437 0.7528 0.2431; 0.2417 0.7473 0.7413; 0.7417 0.2587 0.2527; 0.7437 0.7569 0.2472; 0.7434 0.7503 0.7427", "Sc": "0.2503 0.2528 0.7474; 0.7503 0.2526 0.7472", "O": "0.2913 0.2606 0.0123; 0.0037 0.2373 0.2128; 0.2618 0.9956 0.2231; 0.2223 0.2265 0.4885; 0.0014 0.2685 0.7989; 0.2213 0.9881 0.7875; 0.2450 0.7287 0.0050; 0.0023 0.7587 0.2573; 0.2425 0.4998 0.2701; 0.2581 0.7721 0.5006; 0.0042 0.7198 0.7443; 0.2858 0.5111 0.7323; 0.7213 0.2125 0.0119; 0.5042 0.2557 0.2802; 0.7450 0.9950 0.2713; 0.7858 0.2677 0.4889; 0.5014 0.2011 0.7315; 0.7913 0.9877 0.7394; 0.7618 0.7769 0.0044; 0.5023 0.7427 0.2413; 0.7581 0.4994 0.2279; 0.7425 0.7299 0.5002; 0.5037 0.7872 0.7627; 0.7223 0.5115 0.7735"}}, "notes_on_the_results": {"doubts": ["In r²SCAN+rVV10 a field of 1 MV/cm seems to switch the cell to another polarisation or form, which may even lie slightly lower, so the permittivity between the fields includes that jump, and may not be reversible.", "In PBEsol and the LDA a field of 1 MV/cm polarises it over 50% more than its static permittivity would, so it's probably driven into or near another form, and may not come back.", "In r²SCAN+rVV10, PBEsol and the LDA the cell is polar, so its permittivity may be a frozen ferroelectric's, and far from that at room temperature.", "In PBEsol and the LDA a vibration is so flat that the space group, and the directions of any tilts or polarisation, aren't settled."]}, "run_times": ["a search with the learned potential PET-MAD, 3 runs (20 to 40 atoms): 70 to 324 s each on 16 vCPUs (AMD EPYC, Intel Xeon).", "PBEsol relaxation in VASP, 4 runs (40 atoms): 413 to 923 s each on 32 vCPUs (AMD EPYC, Intel Xeon).", "PBEsol forces on displaced atoms in VASP, 7 runs (40 atoms): 1,329 to 2,744 s each on 32 vCPUs (AMD EPYC, Intel Xeon).", "r²SCAN+rVV10 relaxation in VASP, 2 runs (40 atoms): 960 to 1,508 s each on 32 vCPUs (Intel Xeon).", "PBEsol permittivity and Born charges by perturbation theory in VASP, 2 runs (40 atoms): 2,414 to 3,259 s each on 32 vCPUs (AMD EPYC, Intel Xeon).", "r²SCAN+rVV10 forces on displaced atoms in VASP, 6 runs (40 atoms): 964 to 1,627 s each on 32 vCPUs (AMD EPYC, Intel Xeon).", "r²SCAN+rVV10 relaxation under constant forces in VASP, 9 runs (40 atoms): 878 to 2,153 s each on 32 vCPUs (AMD EPYC, Intel Xeon).", "r²SCAN+rVV10 levels on a fine mesh in VASP (40 atoms): 983 s on 32 vCPUs (AMD EPYC).", "PBEsol relaxation under constant forces in VASP, 3 runs (40 atoms): 390 to 1,202 s each on 32 vCPUs (AMD EPYC, Intel Xeon).", "PBEsol levels on a fine mesh in VASP, 2 runs (40 atoms): 626 to 812 s each on 32 vCPUs (AMD EPYC, Intel Xeon).", "LDA relaxation in VASP (40 atoms): 700 s on 32 vCPUs (AMD EPYC).", "LDA forces on displaced atoms in VASP, 4 runs (40 atoms): 275 to 1,344 s each on 32 vCPUs (AMD EPYC, Intel Xeon).", "LDA permittivity and Born charges by perturbation theory in VASP (40 atoms): 2,371 s on 32 vCPUs (AMD EPYC).", "LDA relaxation under constant forces in VASP, 2 runs (40 atoms): 499 to 860 s each on 32 vCPUs (AMD EPYC, Intel Xeon).", "LDA levels on a fine mesh in VASP (40 atoms): 873 s on 32 vCPUs (AMD EPYC).", "HSE06 single point in VASP, 3 runs (20 to 40 atoms): 371 to 912 s each on 32 vCPUs (AMD EPYC, Intel Xeon).", "dielectric-dependent hybrid single point in VASP (40 atoms): 913 s on 32 vCPUs (AMD EPYC).", "PBEsol relaxation in VASP, 4 runs (20 atoms): 125 to 726 s each on 16 vCPUs (AMD EPYC).", "PBEsol forces on displaced atoms in VASP, 4 runs (20 atoms): 819 to 1,289 s each on 16 vCPUs (AMD EPYC).", "r²SCAN+rVV10 relaxation in VASP, 3 runs (20 atoms): 293 to 1,237 s each on 16 vCPUs (AMD EPYC, Intel Xeon).", "PBEsol permittivity and Born charges by perturbation theory in VASP, 2 runs (20 atoms): 1,308 to 2,696 s each on 16 vCPUs (AMD EPYC).", "r²SCAN+rVV10 forces on displaced atoms in VASP, 5 runs (20 atoms): 593 to 1,093 s each on 16 vCPUs (AMD EPYC, Intel Xeon).", "LDA relaxation in VASP, 2 runs (20 atoms): 294 to 856 s each on 16 vCPUs (AMD EPYC).", "LDA forces on displaced atoms in VASP, 3 runs (20 atoms): 135 to 513 s each on 16 vCPUs (AMD EPYC).", "PBEsol levels on a fine mesh in VASP, 2 runs (20 atoms): 169 to 176 s each on 16 vCPUs (AMD EPYC)."]}